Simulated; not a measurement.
{"formula": "C18H16CdN14O2", "space_group": "P-1", "property": "surface energy and band edges", "of": {"face": "(0 1 -1)", "termination": "H2N, with HN at 0.19 Å beneath it as cut"}, "method": {"name": "r²SCAN+rVV10 on a slab, with HSE06 for the band edges that are marked so", "program": "dft", "known_error": "In our tests on ten faces, ionisation energies were on average 0.4 eV off in HSE06 and 0.8 in r²SCAN, and up to 1.1 and 1.7 too low (MgO), and seven faces' affinities 0.3 and 0.4 eV off on average, and up to 0.9 and 1.2; the surface energy is untested."}, "notes": ["Layers, chains or molecules can stay where the learned potential left them, with forces under the limit, so the outer atoms' moves are unsure.", "The cut breaks only hydrogen bonds, 2.6 H···N (1.87 Å) per nm², for the two new faces together.", "The slab is bare and stoichiometric. A learned potential (PET-OMat) chose its cut and starting positions, from which r²SCAN+rVV10 relaxed it, with its middle held. A reconstruction may have been missed.", "The remaining notes are on the crystal's structure and ground state.", "The gap in r²SCAN+rVV10 is typically 20 to 30% too narrow, by our tests."], "caution": "Some of these results are doubtful; see the notes after them.", "values": {"surface_energy_J_per_m2": 0.21, "ionisation_energy_eV": 6.37, "electron_affinity_eV": 2.82, "ionisation_energy_hse06_eV": 6.73, "electron_affinity_hse06_eV": 2.43, "gap_at_face_eV": 3.55, "tensile_surface_stress_averaged_over_directions_N_per_m": 0.0, "outer_atoms_move_out_from_slab_middle_A": {"N": -0.06, "H": {"least": -0.01, "greatest": 0.12}}}, "structure": {"cell": {"a": 7.57, "b": 7.835, "c": 8.785, "alpha": 99.75, "beta": 94.99, "gamma": 108.7}, "sites": [["Cd", "1a", 0, 0, 0], ["C", "2i", 0.1252, 0.3573, 0.2963], ["C", "2i", 0.152, 0.2307, 0.4937], ["C", "2i", 0.2632, 0.7318, 0.5141], ["C", "2i", 0.2864, 0.5732, 0.5499], ["C", "2i", 0.3639, 0.901, 0.6111], ["C", "2i", 0.4095, 0.5831, 0.681], ["C", "2i", 0.397, 0.9081, 0.1597], ["C", "2i", 0.4891, 0.9138, 0.7427], ["C", "2i", 0.5089, 0.7527, 0.7767], ["O", "2i", 0.2019, 0.2476, 0.9003], ["N", "2i", 0.0594, 0.1779, 0.2473], ["N", "2i", 0.0759, 0.0969, 0.3718], ["N", "2i", 0.1722, 0.6951, 0.0025], ["N", "2i", 0.1878, 0.398, 0.4522], ["N", "2i", 0.234, 0.8749, 0.0664], ["N", "2i", 0.2927, 0.6227, 0.0533], ["N", "2i", 0.4364, 0.7525, 0.153], ["H", "2i", 0.1329, 0.4565, 0.2235], ["H", "2i", 0.1719, 0.2142, 0.6129], ["H", "2i", 0.1683, 0.7253, 0.4118], ["H", "2i", 0.2277, 0.3755, 0.9556], ["H", "2i", 0.3251, 0.2445, 0.8747], ["H", "2i", 0.3476, 1.0244, 0.5823], ["H", "2i", 0.4304, 0.4602, 0.7077], ["H", "2i", 0.3964, 0.24, 0.1212]], "relaxed_in": "r²SCAN+rVV10", "starting_structure": "a measured one from the Crystallography Open Database", "slab": {"atoms": 153, "thickness_A": 18.6, "surface_cell": {"a": 7.57, "b": 10.74, "gamma": 72.2}}}, "ground_state": {"method": "r²SCAN+rVV10", "program": "dft", "energy_above_hull_meV_per_atom": 238, "magnetic_order": "none"}, "notes_on_the_results": {"notes": ["Relaxing moves H atoms by up to 1.4 Å, so the values are of a face that has rearranged, and may no longer end as it was cut."]}, "run_times": {"this_property": ["The learned potential PET-OMat, first guess at the structure, which DFT may not use (51 atoms): 26 s on 4 vCPUs (AMD EPYC).", "The learned potential PET-OMat, screening and relaxations of candidate slabs, 5 runs: from 12 s (at most 128 atoms) to 13 min (at most 200 atoms, 7 faces) on 16 vCPUs, summing to 31 min.", "r²SCAN+rVV10 relaxation in a fixed cell, 6 runs (cell with vacuum): from 50 s (153 atoms, 6 k-points, 10 steps) to 3.2 min (102 atoms, 6 k-points, 14 steps) on 16 vCPUs, summing to 9.4 min.", "r²SCAN+rVV10 single point, 12 runs: from 6 s (51 atoms, 30 k-points) to 1.9 min (255 atoms, 6 k-points, cell with vacuum) on 16 vCPUs, summing to 7.0 min.", "r²SCAN+rVV10 single point with band energies, 5 runs: from 6 s (51 atoms, 12 k-points, bands at 1 k-point) to 4.7 min (255 atoms, 6 k-points, bands at 17 k-points, cell with vacuum) on 16 vCPUs, summing to 7.5 min.", "HSE06 single point with band energies (51 atoms, 12 k-points, bands at 3 k-points): 49 s on 16 vCPUs (Intel Xeon).", "HSE06 single point, 3 runs (cell with vacuum): from 1.8 min (102 atoms, 4 k-points) to 2.8 min (153 atoms, 2 k-points) on 16 vCPUs (Intel Xeon), summing to 7.2 min.", "Together these used 17 vCPU-hours.", "These runs were for 3 cuts of its faces together."]}}